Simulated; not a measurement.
{"material": "amorphous Si₇₀Ge₂₀Sr₁₀ oxide", "nominal_atomic_percent": {"Ge": 6.9, "O": 65.52, "Si": 24.14, "Sr": 3.45}, "how_its_cells_were_made": "The learned potential PET-MAD-S 1.6 cooled 6 melts of about 100 atoms (starting temperature 4000 to 4400 K) at 88 to 98 K/ps, with its pressure corrected to DFT's, to 45% of their starting temperature, and then to 300 K in a few ps. VASP, in r²SCAN+rVV10 without spin, then relaxed each glass's atoms and volume at 0 K. Springs kept the hot anions from pairing. So fast a quench leaves more disorder than a real glass has, and the composition may really crystallise or unmix.", "cell": "Number 6 of 6. One cell's values scatter about the glass's.", "atoms_in_the_cell": {"Ge": 7, "O": 66, "Si": 24, "Sr": 4}, "structure": {"method": "A learned potential's quench, last relaxed in r²SCAN+rVV10 by our DFT code.", "cubic_cell_side_angstrom": 11.325, "positions_angstrom": {"Ge": [[10.28, 2.4, 11.3], [8.86, 10.18, 3.97], [0.62, 8.11, 7.39], [7.27, 7.62, 2.79], [0.28, 5.13, 0.2], [7.24, 3.11, 10.2], [8.25, 0.32, 1.19]], "O": [[6.65, 10.64, 8.45], [4.95, 0.59, 10.07], [9.18, 0.6, 4.2], [4.11, 0.63, 7.51], [7.12, 1.73, 9.17], [7.51, 1.65, 2.02], [9.69, 10.2, 8.57], [8.3, 10.27, 2.23], [3.85, 5.75, 0.38], [10.58, 7.99, 1.85], [6.12, 3.02, 0.2], [1.3, 8.21, 3.67], [7.64, 6.81, 8.23], [3.06, 5.29, 9.12], [5.36, 6.37, 9.59], [4.23, 10.37, 2.32], [1.35, 6.08, 1.16], [4.48, 4.58, 4.85], [8.11, 7.23, 1.33], [3.13, 3.03, 8.21], [8.94, 3.33, 10.63], [6.54, 3.93, 2.59], [2.4, 9.83, 11.3], [3.25, 7.94, 1.75], [10.12, 6.11, 0.04], [4.92, 1.73, 2.28], [0.24, 6.43, 7.04], [10.66, 0.16, 6.42], [2.3, 3.39, 3.79], [5.68, 5.32, 7.14], [0.68, 10.16, 1.95], [4.85, 9.09, 0.05], [5.19, 0.11, 4.51], [7.15, 4.49, 9.19], [11.26, 1.88, 9.94], [5.68, 8.17, 2.47], [0.62, 4.93, 9.83], [5.1, 2.71, 6.55], [3.05, 7.61, 10.08], [11.27, 10.34, 10.69], [3.76, 9.84, 9.03], [7.88, 8.65, 4.07], [9.41, 8.55, 10.76], [2.05, 8.82, 6.88], [2.56, 1.92, 5.89], [11.28, 4.48, 5.2], [6.89, 3.92, 5.21], [11.13, 3.6, 0.95], [1.44, 0.88, 0.5], [8.46, 10.15, 5.98], [9.83, 0.97, 0.84], [2.3, 0.66, 9.37], [7.19, 6.18, 3.82], [0.43, 1.5, 4.4], [1.05, 4.1, 7.61], [7.33, 11.23, 11.09], [0.06, 8.21, 9.08], [2.81, 0.76, 3.56], [3.2, 5.68, 2.98], [10.47, 9.55, 3.97], [9.69, 2.52, 5.81], [9.0, 4.25, 3.88], [2.15, 3.1, 10.4], [10.48, 8.76, 6.6], [9.09, 5.05, 6.47], [2.25, 5.47, 5.53]], "Si": [[0.91, 5.11, 6.36], [3.8, 0.12, 9.03], [3.52, 9.09, 10.42], [1.51, 1.63, 10.38], [3.64, 2.13, 7.05], [10.43, 9.35, 9.76], [4.4, 0.45, 3.18], [6.22, 2.57, 1.77], [9.58, 7.52, 0.69], [3.85, 6.21, 10.13], [10.36, 1.19, 5.18], [2.9, 6.36, 1.56], [6.54, 0.25, 9.7], [0.15, 8.9, 2.87], [7.41, 4.55, 3.8], [4.53, 8.93, 1.63], [9.8, 10.2, 6.93], [2.0, 4.06, 9.02], [5.52, 4.19, 6.01], [3.0, 4.77, 4.27], [1.09, 10.61, 0.48], [6.44, 5.82, 8.53], [1.99, 1.91, 4.37], [9.71, 4.1, 5.37]], "Sr": [[9.69, 5.39, 8.81], [2.84, 9.48, 4.81], [8.4, 7.34, 6.07], [6.6, 0.54, 6.43]]}}, "density": {"method": "The volume that VASP's r²SCAN+rVV10 gave after the learned potential's quench.", "known_error": "It was 4% from the measured density (root mean square) in 45 oxide glasses and dense films.", "g_per_cm3": 2.96}, "thermal_conductivity": {"method": "Calculated by the harmonic theory of Allen and Feldman, in r²SCAN+rVV10 without spin, by our plane-wave PAW DFT code. That relaxed the cell's atoms again at its volume, to 0.003 eV/Å, and found its force constants by perturbation theory, at 500 eV and Γ. They were interpolated to 4×4×4 wavevectors, with the long-ranged forces of the Born charges. A mode's diffusivity sums its couplings to the others by the heat flux, and we gave that sum's delta function a Gaussian's standard deviation of 1.4 meV, which is four spacings of the lower half of the modes. The modes have Bose–Einstein statistics, and the structure is frozen at every temperature. Anharmonicity, the long free paths of sound waves, any electrons' heat and a film's interfaces are left out.", "known_error": "It usually reads low, and it failed its check on films. For about 55 bulk oxide glasses at room temperature, it gave a median 0.8 of the measured value, and 0.65 to 1.1 for eight in ten. About a quarter of those were measured as diffusivities, which we multiplied by our own heat capacities. For 19 oxide and nitride films the median was 0.8 too, but that range was 0.5 to 1.6, and it predicted the changes between one laboratory's films no better than assuming none. In–Zn and In–Ga–Zn oxides read 0.45 to 0.75, and no oxide of Hf or Zr could be checked. Other temperatures are nearly unchecked, and the cold values can be much lower still, as Si₃N₄'s was at 100 K.", "cautions": ["Some of these results are doubtful; see the notes after them."], "at_300_k_w_per_m_k": 0.817, "along_x_y_and_z_at_300_k_w_per_m_k": [0.749, 0.896, 0.804], "by_temperature_w_per_m_k": {"100 K": 0.458, "150 K": 0.604, "200 K": 0.699, "250 K": 0.767, "300 K": 0.817, "400 K": 0.885, "500 K": 0.929, "600 K": 0.958}, "notes_on_the_results": {"cautions": ["In this cell, some interpolated modes away from Γ are imaginary, and are left out."]}}, "dielectric_response": {"method": "Perturbation theory in r²SCAN+rVV10 by our DFT code, on a shifted 2×2×2 mesh, with the ions' part from the harmonic modes at Γ. One soft mode can dominate that part in a cell.", "known_error": "These weren't themselves checked against measurements. In 356 oxide cells both constants were a median 2% above those of a method in VASP, whose static constant erred by about 25% against measured oxides. That one was 1.6 to 1.8 times too high for five of nine films with much La or Zr, and only 0.4 to 0.6 of the four highest measured constants, those of Nb₂O₅, SrTa₂O₆, LaLuO₃ and a bismuth borate.", "electronic_dielectric_constant": 2.43, "static_dielectric_constant": 6.67, "mean_born_charges_e": {"Ge": 3.25, "O": -1.68, "Si": 3.26, "Sr": 2.43}}, "run_times": ["r²SCAN+rVV10 relaxation, perturbation theory with a field and Allen–Feldman sums in our DFT code (101 atoms): 544 s on 16 vCPUs (AMD EPYC)."]}